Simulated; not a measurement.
{"formula": "CuCdGaS3", "space_group": "Cm", "property": "phonon spectrum", "method": {"name": "harmonic phonons by finite displacements in r²SCAN", "program": "The DFT code for the forces and phonopy 4.13 for the dynamical matrices, with our own scripts for the force constants, their interpolation and the sums", "known_error": "In our tests of r²SCAN on insulators without moments, the highest optical frequency at Γ, without any longitudinal shift, was typically 1.3% from the measured one (91 crystals) and the entropy at 298 K 1.2% (62), with nine in ten within about 6 and 4%, but one soft polar mode was 30% too low. Those tests had phonopy's usual interpolation, and not this one, which hasn't been tested against measurement. It's least sure for the softest sound waves, which it can make too stiff or too soft, and so for the displacements, above all in layers, chains or molecules."}, "notes": ["The force constants are from frozen waves at 6 distinct wavevectors, on a superlattice that is at least 7 Å across.", "The LO–TO splitting is from Born charges and ε∞ found by perturbation theory with r²SCAN.", "The optical frequencies at Γ are without the shift of the longitudinal modes.", "On a superlattice under 10 Å across the displacements may be off by 5% or more, since it has few of the long waves on which they rest.", "The sums over the modes are given whether or not the crystal survives to each temperature, and leave out anharmonicity and thermal expansion.", "An instability between the calculated wavevectors could be missed, as could a weak one to a uniform strain.", "The Debye temperature is that of a Debye spectrum with the same mean frequency, and can lie far from the usual one, which rests on the sound waves.", "Wavevectors q are in the reciprocal axes of the conventional cell.", "The remaining notes are on the crystal's structure and ground state.", "r²SCAN puts Cu's and Ag's filled d levels too high, so such a compound's gap is typically 0.6 to 1.1 eV too narrow, and can close."], "structure": {"cell": {"a": 12.859, "b": 3.847, "c": 5.548, "beta": 115.39}, "sites": [["Cu", "2a", 0, 0, 0], ["Cd", "2a", 0.3315, 0, 0.3166], ["Ga", "2a", 0.6579, 0, 0.6318], ["S", "2a", 0.1497, 0, 0.87], ["S", "2a", 0.5075, 0, 0.2279], ["S", "2a", 0.8307, 0, 0.6121]], "relaxed_in": "r²SCAN", "starting_structure": "a calculated one, made by putting other elements into a structure from the Materials Project or the Crystallography Open Database and relaxing it with the learned potential PET-OMat"}, "values": {"has_imaginary_modes": false, "highest_frequency_cm-1": 389, "optical_frequencies_at_gamma_cm-1": [58, 86, 90, 94, 151, 152, 241, 259, 267, 268, 275, 285, 314, 355, 372], "highest_longitudinal_frequency_at_gamma_cm-1": 389, "frequencies_at_zone_boundary_cm-1": {"q = (1, 0, 0)": [39, 51, 63, 69, 79, 81, 110, 135, 164, 247, 253, 257, 277, 285, 289, 315, 358, 388], "q = (1, 0, 1/2)": [45, 53, 61, 62, 78, 80, 112, 144, 159, 248, 251, 268, 277, 281, 283, 320, 362, 375], "q = (0, 0, 1/2)": [45, 53, 61, 66, 74, 79, 122, 142, 158, 249, 250, 269, 277, 277, 284, 319, 356, 381], "q = (1/2, 1/2, 1/2)": [52, 57, 70, 81, 95, 104, 151, 162, 179, 248, 268, 280, 281, 304, 314, 319, 342, 372], "q = (1/2, 1/2, 0)": [59, 62, 72, 81, 89, 105, 149, 164, 176, 254, 270, 286, 294, 302, 309, 313, 343, 373]}, "dispersion_cm-1": {"(ζ, 0, 0)": {"ζ = 0": [0, 0, 0, 58, 86, 90, 95, 151, 155, 241, 265, 267, 274, 285, 285, 316, 358, 389], "ζ = 1/4*": [14, 23, 35, 57, 85, 87, 94, 150, 156, 242, 264, 265, 274, 285, 286, 316, 358, 389], "ζ = 1/2*": [27, 42, 55, 65, 82, 84, 91, 146, 160, 243, 260, 262, 276, 285, 287, 316, 358, 388], "ζ = 3/4*": [36, 53, 57, 72, 81, 82, 99, 140, 163, 246, 255, 259, 276, 285, 289, 315, 358, 388], "ζ = 1": [39, 51, 63, 69, 79, 81, 110, 135, 164, 247, 253, 257, 277, 285, 289, 315, 358, 388]}, "(0, ζ, 0)": {"ζ = 0": [0, 0, 0, 59, 86, 90, 94, 151, 152, 259, 264, 268, 273, 275, 314, 314, 355, 372], "ζ = 1/4*": [40, 56, 69, 80, 86, 96, 126, 153, 161, 256, 269, 276, 284, 290, 304, 317, 348, 371], "ζ = 1/2*": [57, 63, 71, 82, 89, 105, 148, 165, 176, 254, 272, 285, 294, 303, 308, 313, 342, 373], "ζ = 3/4*": [52, 60, 62, 71, 86, 108, 137, 150, 160, 251, 272, 275, 280, 289, 301, 312, 348, 380], "ζ = 1": [39, 51, 63, 69, 79, 81, 110, 135, 164, 247, 253, 257, 277, 285, 289, 315, 358, 388]}, "(0, 0, ζ)": {"ζ = 0": [0, 0, 0, 58, 86, 90, 95, 152, 154, 241, 260, 267, 270, 285, 297, 315, 356, 382], "ζ = 1/8*": [20, 23, 40, 57, 85, 88, 92, 151, 156, 243, 259, 266, 271, 284, 294, 317, 356, 381], "ζ = 1/4*": [37, 42, 56, 71, 82, 83, 88, 150, 157, 247, 255, 265, 274, 282, 289, 318, 356, 381], "ζ = 3/8*": [45, 55, 58, 65, 78, 81, 108, 147, 157, 250, 251, 267, 276, 279, 285, 319, 356, 381], "ζ = 1/2": [45, 53, 61, 66, 74, 79, 122, 142, 158, 249, 250, 269, 277, 277, 284, 319, 356, 381]}}, "density_of_states": {"bin_width_cm-1": 20, "percent_of_modes": [0, 1, 9, 13, 7, 5, 1, 9, 4, 0, 0, 0, 7, 12, 10, 10, 0, 5, 5, 1]}, "mean_frequency_cm-1": 199, "mean_frequency_by_element_cm-1": {"Cu": 112, "Cd": 99, "Ga": 177, "S": 268}, "debye_temperature_of_the_mean_frequency_K": 382, "widest_gap_cm-1": 62, "branch_groups": [{"branches": 9, "range_cm-1": [0, 179], "kinetic_energy_percent": {"Cu": 31, "Cd": 30, "Ga": 25, "S": 15}}, {"branches": 7, "range_cm-1": [241, 321], "kinetic_energy_percent": {"S": 87}}, {"branches": 2, "range_cm-1": [342, 389], "kinetic_energy_percent": {"S": 79, "Ga": 21}}], "zero_point_energy_meV_per_atom": 37.0, "vibrational_free_energy_meV_per_atom": {"50 K": 36, "100 K": 32, "200 K": 14, "298 K": -15, "600 K": -144, "1000 K": -374}, "vibrational_entropy_J_per_K_mol_atoms": {"50 K": 4.4, "100 K": 11.5, "200 K": 23.5, "298 K": 32.2, "600 K": 48.7, "1000 K": 61.3}, "isochoric_heat_capacity_J_per_K_mol_atoms": {"50 K": 7.2, "100 K": 13.7, "200 K": 20.5, "298 K": 22.7, "600 K": 24.3, "1000 K": 24.7}, "isochoric_specific_heat_at_298_K_J_per_g_K": 0.398, "mean_on_site_force_constant_N_per_m": {"Cu": 61, "Cd": 98, "Ga": 169, "S": 149}, "rms_displacement_along_one_axis_at_298_K_Å": {"Cu": 0.13, "Cd": 0.121, "Ga": 0.098, "S": 0.099}, "rms_displacement_along_one_axis_at_0_K_Å": {"Cu": 0.054, "Cd": 0.045, "Ga": 0.044, "S": 0.051}, "rms_displacement_by_axis_at_298_K_Å": {"Cu": {"a": 0.138, "b": 0.122, "c": 0.133}, "Cd": {"a": 0.118, "b": 0.124, "c": 0.119}, "Ga": {"a": 0.097, "b": 0.099, "c": 0.1}, "S": {"a": 0.098, "b": 0.101, "c": 0.099}}}, "ground_state": {"method": "r²SCAN", "program": "dft", "energy_above_hull_meV_per_atom": 28, "magnetic_order": "none"}, "notes_on_the_results": {"notes": ["For the interpolation, each force constant, apart from the dipoles' part, which is summed by Ewald's method, is shared among its pair's periodic images, with weights that fall as the seventh power of their distance, and the shares are then adjusted to meet Born and Huang's conditions of rotational invariance and zero stress. That leaves the modes at the superlattice's own wavevectors as they were calculated.", "The zone's boundary is listed only where a wave doubles the cell. The softest mode there has 59% of its kinetic energy on Cd, 20% on S and 14% on Ga, and moves the atoms mostly along b. Cd moves furthest.", "The dispersion's lines are in the reciprocal axes of the conventional cell, and run from Γ up to the wave that doubles the primitive cell. A point with * is interpolated, which is least sure for the lowest branches, and can make a real mode imaginary, or an imaginary one real. At ζ = 0 the longitudinal modes have their shift for that direction. On a superlattice under 10 Å across, a low mode with * can be off by half or more, as one was in our test of HfVGe."]}, "run_times": {"this_property": ["r²SCAN single point, 25 runs (6 atoms, 432 k-points): 26 to 56 s each on 4 vCPUs (AMD EPYC), summing to 16 min.", "r²SCAN single point, 72 runs (12 atoms, 216 k-points): 16 to 43 s each on 16 vCPUs, summing to 28 min.", "r²SCAN DFPT permittivity and Born charges with their ground state (6 atoms, 320 k-points, further k-points of its own for the field's response): 56 s on 16 vCPUs (AMD EPYC).", "phonopy, phonon spectrum and thermal properties from given force constants (6 atoms): 2 s on 4 vCPUs (AMD EPYC).", "phonopy, phonon spectrum and thermal properties from given force constants (6 atoms): 8 s on 1 vCPU (Intel Xeon).", "phonopy, phonon density of states from given force constants (6 atoms): 3 s on 1 vCPU (Intel Xeon).", "phonopy, phonon dispersion from given force constants (6 atoms): 1 s on 1 vCPU (Intel Xeon).", "Together these used 8.7 vCPU-hours."]}}